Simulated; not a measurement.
{"material": "amorphous Bi₆₈Nb₂₀Ti₁₂ oxide", "nominal_atomic_percent": {"Bi": 24.64, "Nb": 7.25, "O": 63.77, "Ti": 4.35}, "how_its_cells_were_made": "The learned potential PET-MAD-S 1.6 cooled 6 melts of about 100 atoms (starting temperature 3400 to 4200 K) at 75 to 92 K/ps, with its pressure corrected to DFT's, to 45% of their starting temperature, and then to 300 K in a few ps. VASP, in r²SCAN+rVV10 without spin, then relaxed each glass's atoms and volume at 0 K. Springs kept the hot anions from pairing. So fast a quench leaves more disorder than a real glass has, and the composition may really crystallise or unmix.", "cells": 5, "density": {"method": "The volume that VASP's r²SCAN+rVV10 gave after the learned potential's quench.", "known_error": "It was 4% from the measured density (root mean square) in 45 oxide glasses and dense films.", "g_per_cm3": 7.34}, "thermal_conductivity": {"method": "Calculated by the harmonic theory of Allen and Feldman, in r²SCAN+rVV10 without spin, by our plane-wave PAW DFT code. That relaxed each cell's atoms again at its volume, to 0.003 eV/Å, and found its force constants by perturbation theory, at 500 eV and Γ. They were interpolated to 4×4×4 wavevectors, with the long-ranged forces of the Born charges. A mode's diffusivity sums its couplings to the others by the heat flux, and we gave that sum's delta function a Gaussian's standard deviation of 0.86 to 0.91 meV, which is four spacings of the lower half of the modes. The modes have Bose–Einstein statistics, and the structure is frozen at every temperature. Anharmonicity, the long free paths of sound waves, any electrons' heat and a film's interfaces are left out.", "known_error": "It usually reads low, and it failed its check on films. For about 55 bulk oxide glasses at room temperature, it gave a median 0.8 of the measured value, and 0.65 to 1.1 for eight in ten. About a quarter of those were measured as diffusivities, which we multiplied by our own heat capacities. For 19 oxide and nitride films the median was 0.8 too, but that range was 0.5 to 1.6, and it predicted the changes between one laboratory's films no better than assuming none. In–Zn and In–Ga–Zn oxides read 0.45 to 0.75, and no oxide of Hf or Zr could be checked. Other temperatures are nearly unchecked, and the cold values can be much lower still, as Si₃N₄'s was at 100 K.", "numerical_tests": "In tests on three to fourteen oxide cells each, other k-points, a higher cutoff or HSE06 moved the value at 300 K by under 2%. Twice the atoms moved Al₂O₃'s by 2%, and SiO₂'s by −1 ± 8%. VASP's force constants, with our own sum, agreed within 3% in two cells.", "cautions": ["Some of these results are doubtful; see the notes after them."], "at_300_k_w_per_m_k": 0.575, "its_standard_error_over_the_cells": 0.01, "by_cell_at_300_k_w_per_m_k": {"1": 0.534, "2": 0.602, "3": 0.598, "4": 0.588, "5": 0.553}, "thermal_diffusivity_at_300_k_mm2_per_s": 0.274, "by_temperature_w_per_m_k": {"100 K": 0.304, "150 K": 0.407, "200 K": 0.483, "250 K": 0.537, "300 K": 0.575, "400 K": 0.623, "500 K": 0.649, "600 K": 0.665}, "notes_on_the_results": {"cautions": ["In cell 3, some interpolated modes away from Γ are imaginary, and are left out."]}}, "minimum_thermal_conductivity": {"method": "Cahill and Pohl's formula, for comparison, with the speeds of sound from Voigt's averages of VASP's r²SCAN+rVV10 elastic constants. For those a learned potential proposed how the ions follow a strain.", "known_error": "For about 75 oxides and nitrides, the value at 300 K was a median 1.0 times the measured one, and 0.7 to 1.6 for eight in ten. Such cells' Young's moduli average about a fifth under the measured ones, so the speeds are probably a tenth low.", "longitudinal_and_transverse_speeds_km_per_s": [3.13, 1.66], "at_300_k_w_per_m_k": 0.55, "at_high_temperature_w_per_m_k": 0.57}, "thermodynamics": {"method": "Our harmonic sums over the same r²SCAN+rVV10 modes of our DFT code, at constant volume.", "known_error": "They weren't checked against measurements. They leave out anharmonicity, expansion, the glass transition and the configurational entropy.", "heat_capacity_j_per_g_k": {"100 K": 0.147, "150 K": 0.2, "200 K": 0.238, "250 K": 0.266, "300 K": 0.286, "400 K": 0.311, "500 K": 0.325, "600 K": 0.333}, "vibrational_entropy_at_300_k_j_per_k_and_mole_of_atoms": 25.9, "zero_point_energy_mev_per_atom": 57.2}, "vibrations": {"method": "Our sums over the same harmonic r²SCAN+rVV10 modes and Allen–Feldman diffusivities of our DFT code, with the cells pooled. A participation ratio is 1 where all atoms share a mode's energy equally.", "known_error": "They weren't checked against measurements. In four cells of various glasses, VASP's wavenumbers agreed within about 5 cm⁻¹ (root mean square). So small a cell describes the lowest band poorly, and overstates a localised mode's participation ratio.", "columns": ["per cent of the modes", "their mean diffusivity in mm²/s", "per cent of the conductivity at 300 K", "their mean participation ratio at Γ", "per cent of the infrared intensity at Γ, by the Born charges of every cell"], "by_wavenumber_per_cm": {"0 to 50": [6.3, 0.435, 12.3, 0.21, 0.6], "50 to 100": [13.3, 0.268, 16.0, 0.24, 2.3], "100 to 150": [10.7, 0.227, 10.7, 0.34, 4.6], "150 to 200": [8.9, 0.24, 9.1, 0.36, 6.5], "200 to 250": [7.9, 0.28, 9.2, 0.35, 7.5], "250 to 300": [7.6, 0.277, 8.3, 0.33, 8.5], "300 to 350": [7.1, 0.275, 7.2, 0.32, 9.6], "350 to 400": [6.6, 0.278, 6.4, 0.29, 7.5], "400 to 450": [6.5, 0.25, 5.3, 0.26, 8.3], "450 to 500": [5.2, 0.24, 3.7, 0.22, 7.7], "500 to 550": [4.2, 0.238, 2.8, 0.2, 7.9], "550 to 600": [3.9, 0.28, 2.7, 0.22, 7.7], "600 to 650": [3.4, 0.321, 2.5, 0.21, 9.4], "650 to 700": [2.6, 0.389, 2.1, 0.19, 4.4], "700 to 750": [1.9, 0.287, 1.0, 0.18, 3.3], "750 to 800": [1.6, 0.173, 0.5, 0.1, 2.1], "800 to 850": [1.6, 0.08, 0.2, 0.07, 1.9], "850 to 900": [0.4, 0.036, 0.0, 0.04, 0.4], "900 to 950": [0.1, 0.014, 0.0, 0.02, 0.1]}}, "dielectric_response": {"method": "Perturbation theory in r²SCAN+rVV10 by our DFT code, on a shifted 2×2×2 mesh, with the ions' part from the harmonic modes at Γ. One soft mode can dominate that part in a cell, so these are medians over every cell.", "known_error": "These weren't themselves checked against measurements. In 356 oxide cells both constants were a median 2% above those of a method in VASP, whose static constant erred by about 25% against measured oxides. That one was 1.6 to 1.8 times too high for five of nine films with much La or Zr, and only 0.4 to 0.6 of the four highest measured constants, those of Nb₂O₅, SrTa₂O₆, LaLuO₃ and a bismuth borate.", "electronic_dielectric_constant": 5.14, "static_dielectric_constant": 32.1, "mean_born_charges_e": {"Bi": 4.21, "Nb": 5.8, "O": -2.61, "Ti": 4.9}}, "notes_on_the_results": {"remarks": ["One melt gave no relaxation. The relaxation stalled."]}, "run_times": ["r²SCAN+rVV10 relaxation, perturbation theory with a field and Allen–Feldman sums in our DFT code, 5 runs (99 to 102 atoms): 758 to 837 s each on 16 vCPUs (AMD EPYC)."]}